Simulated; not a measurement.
{"formula": "Sr3MnNb2O9", "space_group": "P-3m1", "property": "Bader charges", "method": {"name": "r²SCAN+U (U = 1.7 eV on Mn), with Bader's analysis of the density", "program": "our DFT code", "known_error": "In our tests on over 100 crystals, our DFT code's and VASP's mean charges of an element differed by 0.01 e in the median, and by about 0.3 e at most, in perchlorates, where our DFT code's match a calculation with all the electrons."}, "notes": ["A Bader charge is not an oxidation state: in a salt it's usually smaller, and in an alloy it also counts how the atoms share the space.", "Our own script averages the atoms' charges, and gives any maximum of the density on a bond between two like atoms of a non-metal or metalloid to those atoms.", "The remaining notes are on the crystal's structure and ground state.", "In our tests on oxides of divalent Mn or Ni, the gap in r²SCAN with a U was mostly too narrow, by up to 1.8 eV.", "r²SCAN+U can choose the wrong magnetic order, or give one to a crystal that really has none."], "structure": {"cell": {"a": 5.717, "c": 7.043}, "sites": [["Sr", "1a", 0, 0, 0], ["Sr", "2d", "1/3", "2/3", 0.3314], ["Mn", "1b", 0, 0, 0.5], ["Nb", "2d", "1/3", "2/3", 0.8235], ["O", "3e", 0.5, 0, 0], ["O", "6i", 0.1712, 0.8288, 0.6776]], "relaxed_in": "r²SCAN+U (U = 1.7 eV on Mn)", "starting_structure": "a calculated one from the Open Quantum Materials Database"}, "values": {"mean_charges_e": {"Sr": 1.65, "Mn": 1.57, "Nb": 2.83, "O": -1.35}, "mean_basin_volumes_Å3": {"Sr": 16.8, "Mn": 8.8, "Nb": 8.7, "O": 13.6}}, "ground_state": {"method": "r²SCAN+U", "program": "our DFT code", "energy_above_hull_meV_per_atom": 7, "magnetic_order": "antiferromagnetic"}, "notes_on_the_results": {"notes": ["The remaining notes are on the crystal's structure and ground state.", "The crystal lies 7 meV per atom above another structure of this formula, one from our own calculations in space group P321."]}, "run_times": {"this_property": ["Our DFT code, r²SCAN+U single point with Bader charges (30 atoms, 144 k-points, spin-polarised): 71 s on 16 vCPUs (AMD EPYC)."]}}